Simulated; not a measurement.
{"formula": "La2Be2O5", "space_group": "C2/c", "property": "Seebeck coefficient against doping and temperature", "of": {"carriers": "holes"}, "method": {"name": "Boltzmann equation at a constant relaxation time, on r²SCAN's bands with spin–orbit coupling", "program": "The DFT code and BoltzTraP2 26.3.1", "known_error": "In our only tests with gaps over 1 eV in r²SCAN, on three oxides and TiCoSb, whose gaps reach 2.2 eV, it fell short of all 14 measured coefficients, typically by a third."}, "notes": ["BoltzTraP2 interpolated the bands from 194 k-points that symmetry leaves distinct, and misses further points near the edges by about 1 meV.", "Each mass is that of one parabolic band with as many holes and the same conductivity or Seebeck coefficient.", "While one sign of carrier conducts, the coefficient depends on how the relaxation time changes with energy, and not on its length. The second set of values has scattering in proportion to the density of states, which in doped crystals missed measurements by more, nearly always falling short, and sometimes had the wrong sign.", "Doping only moves the Fermi level in the static crystal's bands, which is crude at 10²¹ per cm³. Phonon drag and polarons are left out, and whether the crystal can be so doped or so heated isn't calculated.", "The remaining notes are on the crystal's structure and ground state.", "The gap in r²SCAN is typically 20 to 30% too narrow, by our tests."], "caution": "Some of these results are doubtful; see the notes after them.", "values": {"net_doping_per_cm3": [1e+18, 1e+19, 1e+20, 1e+21], "seebeck_coefficient_microvolt_per_K": {"300 K": [604, 408, 223, 89], "600 K": [718, 520, 325, 149], "900 K": [772, 574, 377, 188]}, "seebeck_coefficient_with_scattering_by_density_of_states_microvolt_per_K": {"300 K": [523, 327, 143, 41], "600 K": [633, 435, 242, 82], "900 K": [697, 499, 302, 122]}, "seebeck_coefficient_by_axis_microvolt_per_K": {"best conducting": {"300 K": [604, 407, 223, 89], "600 K": [714, 516, 321, 143], "900 K": [764, 566, 369, 178]}, "second": {"300 K": [613, 416, 232, 94], "600 K": [724, 526, 330, 150], "900 K": [774, 575, 378, 186]}, "third": {"300 K": [568, 371, 181, 63], "600 K": [729, 532, 343, 227], "900 K": [858, 660, 466, 295]}}, "conductivity_over_relaxation_time_1e18_per_ohm_m_s": {"300 K": [0.017, 0.17, 1.6, 13], "600 K": [0.013, 0.13, 1.3, 11], "900 K": [0.011, 0.1, 1.0, 9.3]}, "conductivity_over_relaxation_time_by_axis_1e18_per_ohm_m_s": {"best conducting": {"300 K": [0.036, 0.36, 3.4, 27], "600 K": [0.028, 0.28, 2.7, 23], "900 K": [0.021, 0.21, 2.1, 18]}, "second": {"300 K": [0.013, 0.13, 1.2, 11], "600 K": [0.01, 0.1, 1.0, 9.2], "900 K": [0.0084, 0.084, 0.83, 7.5]}, "third": {"300 K": [0.0029, 0.029, 0.26, 1.1], "600 K": [0.0018, 0.018, 0.17, 1.4], "900 K": [0.0018, 0.018, 0.18, 1.8]}}, "fermi_level_below_the_valence_band_top_eV": {"300 K": [-0.11, -0.05, 0.01, 0.12], "600 K": [-0.3, -0.18, -0.06, 0.09], "900 K": [-0.51, -0.33, -0.15, 0.05]}, "conductivity_mass_in_electron_masses": {"300 K": [1.6, 1.6, 1.7, 2.2], "600 K": [2.1, 2.1, 2.2, 2.5], "900 K": [2.7, 2.7, 2.7, 3.0]}, "seebeck_mass_in_electron_masses": {"300 K": [2.4, 2.4, 2.5, 3.2], "600 K": [2.8, 2.8, 2.9, 3.0], "900 K": [2.9, 2.9, 2.9, 2.9]}, "highest_power_factor_over_relaxation_time_1e10_W_per_m_K2_s": {"300 K": 11, "600 K": 25, "900 K": 33}, "doping_at_that_power_factor_per_cm3": {"300 K": 6e+20, "600 K": 9e+20, "900 K": 1e+21}, "seebeck_coefficient_at_that_power_factor_microvolt_per_K": {"300 K": 116, "600 K": 159, "900 K": 188}, "gap_of_these_bands_eV": 4.45}, "structure": {"cell": {"a": 7.533, "b": 7.35, "c": 7.432, "beta": 91.55}, "sites": [["La", "8f", 0.2369, 0.4646, 0.6957], ["Be", "8f", 0.0306, 0.2175, 0.9696], ["O", "4a", 0, 0, 0], ["O", "4c", 0.25, 0.25, 0], ["O", "4e", 0, 0.7492, 0.25], ["O", "8f", 0.0982, 0.3434, 0.4167]], "relaxed_in": "r²SCAN", "starting_structure": "a calculated one from the Materials Project"}, "ground_state": {"method": "r²SCAN", "program": "dft", "energy_above_hull_meV_per_atom": 10, "magnetic_order": "none"}, "notes_on_the_results": {"notes": ["The bands have a gap of 4.45 eV, against a gap of 4.44 eV without spin–orbit coupling. r²SCAN puts empty f bands too low and filled ones too high, so these results would be unreliable if the narrow f bands of La lay near a band edge, which this calculation doesn't tell.", "Within 0.3 eV of their top, the valence bands have maxima at Γ (one valley), at Γ (one valley, 0.20 eV lower) and at Γ (one valley, 0.27 eV lower).", "The values without an axis are for grains of all orientations side by side. In so low a symmetry the axes are the conductivity's principal ones, which are found anew at each doping and temperature. It can conduct under 5% as well along the third as it does at best, so the coefficient there is of little use.", "The highest power factor is sought among the dopings of 10¹⁷ to 10²¹ per cm³ that give the coefficient the carriers' own sign, and leave the Fermi level within 0.5 eV of the gap. At 900 K it is still rising at one of those limits."]}, "run_times": {"this_property": ["r²SCAN+SOC single point with band energies, 2 runs (18 atoms, 45 k-points): 28 s (bands at 57 k-points) and 83 s (bands at 177 k-points) on 16 vCPUs (Intel Xeon).", "BoltzTraP2, band interpolation and Boltzmann transport (18 atoms, 26 bands, 194 irreducible k-points): 8 s on 4 vCPUs (AMD EPYC).", "BoltzTraP2, band interpolation and search for valleys (18 atoms, 26 bands, 194 irreducible k-points): 2 s on 4 vCPUs (AMD EPYC).", "Together these used 30 vCPU-minutes."]}}